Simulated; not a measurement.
{"material": "amorphous Dy₂O₃ on 4H-SiC", "family": "amorphous insulators on GaN and silicon carbide", "design": {"channel": "4H-SiC", "host": "Dy", "guest": null, "share": 0.3, "nitrogen": 0}, "what": "one periodic stack of amorphous Dy₂O₃ and 4H-SiC(0001), with two interfaces", "formula": "Dy36C120H24O66Si120", "method": "Quenched from the melt with the learned potential PET-MAD, and partly relaxed in r²SCAN (our DFT code) with the channel's inner planes held. The barriers use this stack's line-up, HSE06 edges for the channel, and dielectric-dependent PBE0 edges for the vibrating glass. The channel is two mirrored halves, whose backs are capped with hydrogen and face each other across a gap.", "check_against_measurements": {"summary": "Barriers for holes were compared with 18 photoemission values from three groups, mostly of simple oxides on GaN. A change of insulator within one group's values was 0.63 eV off, against 1.03 eV for predicting no change, but among the metal oxides alone it was hardly better than predicting no change. Barriers for electrons failed the same check (1.6 eV off, no better than no change), and oxynitrides, the interface's own dipole and the other properties are unchecked.", "properties": {"barrier for holes": {"bar": "missed, with an error in a change of 0.63 eV, where 0.5 was allowed and predicting no change gives 1.03", "least_change_taken_as_resolved": "0.65 eV"}}, "failed": {"barrier for electrons": "an error in a change of 1.63 eV, against a bar of 0.50 and 1.60 for predicting no change"}}, "known_limit": "Against 12 measured cases on GaN and SiC, ten of this method's conduction edges were within about 0.8 eV, as often high as low. MgO's was about 3 eV too low, and that of an oxide of Al and Ti 1.5 eV too high. So a change in the barrier for electrons between insulators was no better than predicting none. Where our DFT code holds a lanthanide's 4f shell in the core, it uses pslibrary's PAW files with an added f projector. That projector was set by agreement with VASP, so a repeat in VASP isn't wholly independent.", "caveats": ["The learned potential treated Dy as Y. DFT has Dy with its 4f shell in the core, so the edges leave out any 4f levels.", "By our own rule, a cell is partly crystallised if its cations' strongest Bragg peak is over half a perfect crystal's. Glassy ones have 0.15 to 0.4 of it, and some lie between.", "The hybrid's gaps of these glasses can miss those of real films by about 2 eV either way. Silica's is 9.9 eV against a measured 8.9 (Afanas'ev and Stesmans, 2000), and MgO's barriers on GaN are 2.3 eV for holes and 0.1 for electrons, against a measured 1.2 and 2.8 (Supardan and colleagues, 2019)."], "caution": "Some of these results are doubtful; see the notes after them.", "quench_ps": 13.8, "partly_crystallised": false, "strongest_bragg_peak_of_the_cations": 0.489, "barriers_ev": {"electrons": -0.255, "holes": 2.527}, "r2scan_gap_at_one_k_point_ev": 0.99, "largest_force_left_ev_angstrom": 0.056, "structure_from_learned_potential": {"lattice_angstrom": [[9.228, 5.328, 0.0], [-9.228, 5.328, 0.0], [0.0, 0.0, 45.037]], "sites_fractional": [["Si", 0.0002, 0.5019, 0.6089], ["Si", 0.1698, 0.8344, 0.6074], ["Si", 0.0061, 0.0028, 0.61], ["Si", 0.1715, 0.3376, 0.6102], ["Si", 0.339, 0.6751, 0.6091], ["Si", 0.3364, 0.1711, 0.6099], ["Si", 0.507, 0.5097, 0.609], ["Si", 0.6688, 0.8398, 0.6085], ["Si", 0.5023, 0.0044, 0.605], ["Si", 0.6654, 0.3368, 0.6094], ["Si", 0.8382, 0.6709, 0.6095], ["Si", 0.8357, 0.1702, 0.6095], ["C", 0.1686, 0.667, 0.5942], ["C", 0.3358, 0.0051, 0.594], ["C", 0.17, 0.1706, 0.5952], ["C", 0.3367, 0.5052, 0.5954], ["C", 0.5032, 0.8378, 0.5935], ["C", 0.5008, 0.3381, 0.595], ["C", 0.6718, 0.6739, 0.5945], ["C", 0.8378, 0.0044, 0.5954], ["C", 0.6706, 0.1719, 0.5944], ["C", 0.8339, 0.5021, 0.5948], ["C", 0.0032, 0.8365, 0.5944], ["C", 0.003, 0.3354, 0.5953], ["Si", 0.1666, 0.666, 0.5527], ["Si", 0.3337, 0.0012, 0.5523], ["Si", 0.1672, 0.1674, 0.5533], ["Si", 0.3335, 0.5005, 0.5533], ["Si", 0.5003, 0.8337, 0.552], ["Si", 0.4998, 0.3342, 0.5531], ["Si", 0.6676, 0.6679, 0.5529], ["Si", 0.8345, 0.0008, 0.5532], ["Si", 0.6674, 0.1676, 0.5525], ["Si", 0.8333, 0.5004, 0.5531], ["Si", 0.0, 0.8338, 0.5529], ["Si", 0.0007, 0.3335, 0.5532], ["C", 0.1667, 0.5, 0.5387], ["C", 0.3333, 0.8333, 0.5387], ["C", 0.1667, 1.0, 0.5387], ["C", 0.3333, 0.3333, 0.5387], ["C", 0.5, 0.6667, 0.5387], ["C", 0.5, 0.1667, 0.5387], ["C", 0.6667, 0.5, 0.5387], ["C", 0.8333, 0.8333, 0.5387], ["C", 0.6667, 1.0, 0.5387], ["C", 0.8333, 0.3333, 0.5387], ["C", 0.0, 0.6667, 0.5387], ["C", 0.0, 0.1667, 0.5387], ["Si", 0.1667, 0.5, 0.4967], ["Si", 0.3333, 0.8333, 0.4967], ["Si", 0.1667, 1.0, 0.4967], ["Si", 0.3333, 0.3333, 0.4967], ["Si", 0.5, 0.6667, 0.4967], ["Si", 0.5, 0.1667, 0.4967], ["Si", 0.6667, 0.5, 0.4967], ["Si", 0.8333, 0.8333, 0.4967], ["Si", 0.6667, 1.0, 0.4967], ["Si", 0.8333, 0.3333, 0.4967], ["Si", 0.0, 0.6667, 0.4967], ["Si", 0.0, 0.1667, 0.4967], ["C", 0.1667, 0.6667, 0.4827], ["C", 0.3333, 0.0, 0.4827], ["C", 0.1667, 0.1667, 0.4827], ["C", 0.3333, 0.5, 0.4827], ["C", 0.5, 0.8333, 0.4827], ["C", 0.5, 0.3333, 0.4827], ["C", 0.6667, 0.6667, 0.4827], ["C", 0.8333, 0.0, 0.4827], ["C", 0.6667, 0.1667, 0.4827], ["C", 0.8333, 0.5, 0.4827], ["C", 0.0, 0.8333, 0.4827], ["C", 0.0, 0.3333, 0.4827], ["Si", 0.1667, 0.6667, 0.4408], ["Si", 0.3333, 0.0, 0.4408], ["Si", 0.1667, 0.1667, 0.4408], ["Si", 0.3333, 0.5, 0.4408], ["Si", 0.5, 0.8333, 0.4408], ["Si", 0.5, 0.3333, 0.4408], ["Si", 0.6667, 0.6667, 0.4408], ["Si", 0.8333, 0.0, 0.4408], ["Si", 0.6667, 0.1667, 0.4408], ["Si", 0.8333, 0.5, 0.4408], ["Si", 0.0, 0.8333, 0.4408], ["Si", 0.0, 0.3333, 0.4408], ["C", 1.0, 0.5, 0.4269], ["C", 0.1667, 0.8333, 0.4269], ["C", 0.0, 0.0, 0.4269], ["C", 0.1667, 0.3333, 0.4269], ["C", 0.3333, 0.6667, 0.4269], ["C", 0.3333, 0.1667, 0.4269], ["C", 0.5, 0.5, 0.4269], ["C", 0.6667, 0.8333, 0.4269], ["C", 0.5, 1.0, 0.4269], ["C", 0.6667, 0.3333, 0.4269], ["C", 0.8333, 0.6667, 0.4269], ["C", 0.8333, 0.1667, 0.4269], ["Si", 1.0, 0.5, 0.3849], ["Si", 0.1667, 0.8333, 0.3849], ["Si", 0.0, 0.0, 0.3849], ["Si", 0.1667, 0.3333, 0.3849], ["Si", 0.3333, 0.6667, 0.3849], ["Si", 0.3333, 0.1667, 0.3849], ["Si", 0.5, 0.5, 0.3849], ["Si", 0.6667, 0.8333, 0.3849], ["Si", 0.5, 1.0, 0.3849], ["Si", 0.6667, 0.3333, 0.3849], ["Si", 0.8333, 0.6667, 0.3849], ["Si", 0.8333, 0.1667, 0.3849], ["C", 0.1667, 0.6667, 0.3709], ["C", 0.3333, 0.0, 0.3709], ["C", 0.1667, 0.1667, 0.3709], ["C", 0.3333, 0.5, 0.3709], ["C", 0.5, 0.8333, 0.3709], ["C", 0.5, 0.3333, 0.3709], ["C", 0.6667, 0.6667, 0.3709], ["C", 0.8333, 0.0, 0.3709], ["C", 0.6667, 0.1667, 0.3709], ["C", 0.8333, 0.5, 0.3709], ["C", 0.0, 0.8333, 0.3709], ["C", 0.0, 0.3333, 0.3709], ["H", 0.1667, 0.6667, 0.3471], ["H", 0.3333, 0.0, 0.3471], ["H", 0.1667, 0.1667, 0.3471], ["H", 0.3333, 0.5, 0.3471], ["H", 0.5, 0.8333, 0.3471], ["H", 0.5, 0.3333, 0.3471], ["H", 0.6667, 0.6667, 0.3471], ["H", 0.8333, 0.0, 0.3471], ["H", 0.6667, 0.1667, 0.3471], ["H", 0.8333, 0.5, 0.3471], ["H", 0.0, 0.8333, 0.3471], ["H", 0.0, 0.3333, 0.3471], ["Si", 0.0024, 0.5004, 0.9997], ["Si", 0.1678, 0.8348, 0.9986], ["Si", 0.9957, 0.9938, 0.0001], ["Si", 0.1637, 0.3267, 0.9997], ["Si", 0.331, 0.6636, 0.9993], ["Si", 0.3329, 0.1678, 0.9974], ["Si", 0.5032, 0.5041, 0.9991], ["Si", 0.6638, 0.8358, 0.9995], ["Si", 0.5029, 0.0045, 0.0002], ["Si", 0.6693, 0.3345, 0.9995], ["Si", 0.8368, 0.6657, 0.0001], ["Si", 0.8376, 0.1672, 0.9997], ["C", 0.1675, 0.6679, 0.0135], ["C", 0.3343, 0.0027, 0.0128], ["C", 0.1655, 0.1621, 0.0133], ["C", 0.3324, 0.4978, 0.013], ["C", 0.4965, 0.833, 0.0135], ["C", 0.5004, 0.3336, 0.0125], ["C", 0.6695, 0.6697, 0.0134], ["C", 0.8326, 0.9991, 0.0142], ["C", 0.6696, 0.1686, 0.0138], ["C", 0.8347, 0.499, 0.0139], ["C", 0.0017, 0.8317, 0.014], ["C", 0.0021, 0.3343, 0.0141], ["Si", 0.1669, 0.6671, 0.0555], ["Si", 0.3333, 0.0008, 0.0553], ["Si", 0.1667, 0.1658, 0.0555], ["Si", 0.333, 0.4997, 0.0554], ["Si", 0.4991, 0.8331, 0.0556], ["Si", 0.4998, 0.333, 0.0552], ["Si", 0.6673, 0.6674, 0.0555], ["Si", 0.8332, 0.9998, 0.0558], ["Si", 0.6673, 0.1672, 0.0557], ["Si", 0.8335, 0.4997, 0.0558], ["Si", 0.0004, 0.833, 0.0558], ["Si", 0.0004, 0.3336, 0.0558], ["C", 0.1667, 0.5, 0.0698], ["C", 0.3333, 0.8333, 0.0698], ["C", 0.1667, 1.0, 0.0698], ["C", 0.3333, 0.3333, 0.0698], ["C", 0.5, 0.6667, 0.0698], ["C", 0.5, 0.1667, 0.0698], ["C", 0.6667, 0.5, 0.0698], ["C", 0.8333, 0.8333, 0.0698], ["C", 0.6667, 1.0, 0.0698], ["C", 0.8333, 0.3333, 0.0698], ["C", 0.0, 0.6667, 0.0698], ["C", 0.0, 0.1667, 0.0698], ["Si", 0.1667, 0.5, 0.1118], ["Si", 0.3333, 0.8333, 0.1118], ["Si", 0.1667, 1.0, 0.1118], ["Si", 0.3333, 0.3333, 0.1118], ["Si", 0.5, 0.6667, 0.1118], ["Si", 0.5, 0.1667, 0.1118], ["Si", 0.6667, 0.5, 0.1118], ["Si", 0.8333, 0.8333, 0.1118], ["Si", 0.6667, 1.0, 0.1118], ["Si", 0.8333, 0.3333, 0.1118], ["Si", 0.0, 0.6667, 0.1118], ["Si", 0.0, 0.1667, 0.1118], ["C", 0.1667, 0.6667, 0.1258], ["C", 0.3333, 0.0, 0.1258], ["C", 0.1667, 0.1667, 0.1258], ["C", 0.3333, 0.5, 0.1258], ["C", 0.5, 0.8333, 0.1258], ["C", 0.5, 0.3333, 0.1258], ["C", 0.6667, 0.6667, 0.1258], ["C", 0.8333, 0.0, 0.1258], ["C", 0.6667, 0.1667, 0.1258], ["C", 0.8333, 0.5, 0.1258], ["C", 0.0, 0.8333, 0.1258], ["C", 0.0, 0.3333, 0.1258], ["Si", 0.1667, 0.6667, 0.1677], ["Si", 0.3333, 0.0, 0.1677], ["Si", 0.1667, 0.1667, 0.1677], ["Si", 0.3333, 0.5, 0.1677], ["Si", 0.5, 0.8333, 0.1677], ["Si", 0.5, 0.3333, 0.1677], ["Si", 0.6667, 0.6667, 0.1677], ["Si", 0.8333, 0.0, 0.1677], ["Si", 0.6667, 0.1667, 0.1677], ["Si", 0.8333, 0.5, 0.1677], ["Si", 0.0, 0.8333, 0.1677], ["Si", 0.0, 0.3333, 0.1677], ["C", 1.0, 0.5, 0.1816], ["C", 0.1667, 0.8333, 0.1816], ["C", 0.0, 0.0, 0.1816], ["C", 0.1667, 0.3333, 0.1816], ["C", 0.3333, 0.6667, 0.1816], ["C", 0.3333, 0.1667, 0.1816], ["C", 0.5, 0.5, 0.1816], ["C", 0.6667, 0.8333, 0.1816], ["C", 0.5, 1.0, 0.1816], ["C", 0.6667, 0.3333, 0.1816], ["C", 0.8333, 0.6667, 0.1816], ["C", 0.8333, 0.1667, 0.1816], ["Si", 1.0, 0.5, 0.2236], ["Si", 0.1667, 0.8333, 0.2236], ["Si", 0.0, 0.0, 0.2236], ["Si", 0.1667, 0.3333, 0.2236], ["Si", 0.3333, 0.6667, 0.2236], ["Si", 0.3333, 0.1667, 0.2236], ["Si", 0.5, 0.5, 0.2236], ["Si", 0.6667, 0.8333, 0.2236], ["Si", 0.5, 1.0, 0.2236], ["Si", 0.6667, 0.3333, 0.2236], ["Si", 0.8333, 0.6667, 0.2236], ["Si", 0.8333, 0.1667, 0.2236], ["C", 0.1667, 0.6667, 0.2376], ["C", 0.3333, 0.0, 0.2376], ["C", 0.1667, 0.1667, 0.2376], ["C", 0.3333, 0.5, 0.2376], ["C", 0.5, 0.8333, 0.2376], ["C", 0.5, 0.3333, 0.2376], ["C", 0.6667, 0.6667, 0.2376], ["C", 0.8333, 0.0, 0.2376], ["C", 0.6667, 0.1667, 0.2376], ["C", 0.8333, 0.5, 0.2376], ["C", 0.0, 0.8333, 0.2376], ["C", 0.0, 0.3333, 0.2376], ["H", 0.1667, 0.6667, 0.2614], ["H", 0.3333, 0.0, 0.2614], ["H", 0.1667, 0.1667, 0.2614], ["H", 0.3333, 0.5, 0.2614], ["H", 0.5, 0.8333, 0.2614], ["H", 0.5, 0.3333, 0.2614], ["H", 0.6667, 0.6667, 0.2614], ["H", 0.8333, 0.0, 0.2614], ["H", 0.6667, 0.1667, 0.2614], ["H", 0.8333, 0.5, 0.2614], ["H", 0.0, 0.8333, 0.2614], ["H", 0.0, 0.3333, 0.2614], ["O", 0.3486, 0.903, 0.8542], ["Dy", 0.7587, 0.98, 0.7397], ["Dy", 0.5142, 0.1387, 0.8684], ["O", 0.2203, 0.9603, 0.7627], ["Dy", 0.3794, 0.3689, 0.6772], ["Dy", 0.1335, 0.828, 0.8686], ["O", 0.9827, 0.9748, 0.9638], ["Dy", 0.4777, 0.3362, 0.8036], ["O", 0.1777, 0.8411, 0.9622], ["O", 0.9921, 0.0405, 0.7647], ["O", 0.004, 0.4153, 0.8094], ["Dy", 0.8141, 0.3453, 0.6771], ["O", 0.6536, 0.8416, 0.9635], ["O", 0.7825, 0.6762, 0.8165], ["O", 0.9048, 0.9728, 0.9034], ["O", 0.017, 0.0074, 0.6461], ["O", 0.6306, 0.7597, 0.859], ["O", 0.4761, 0.5406, 0.7853], ["O", 0.6171, 0.2829, 0.9068], ["O", 0.6577, 0.3264, 0.645], ["Dy", 0.4477, 0.6119, 0.7366], ["O", 0.329, 0.1754, 0.9602], ["O", 0.2597, 0.6443, 0.7608], ["Dy", 0.7852, 0.0117, 0.8665], ["O", 0.4151, 0.0309, 0.7008], ["O", 0.5939, 0.5557, 0.7092], ["O", 0.3548, 0.698, 0.6447], ["Dy", 0.69, 0.1487, 0.933], ["O", 0.7426, 0.2043, 0.8521], ["Dy", 0.1258, 0.1135, 0.9295], ["O", 0.3104, 0.4968, 0.7012], ["O", 0.3197, 0.6564, 0.962], ["Dy", 0.2641, 0.5164, 0.801], ["O", 0.7056, 0.5876, 0.911], ["O", 0.8468, 0.6627, 0.9636], ["O", 0.9956, 0.4951, 0.645], ["O", 0.8372, 0.204, 0.7635], ["O", 0.2409, 0.2601, 0.8107], ["Dy", 0.9803, 0.3899, 0.8622], ["Dy", 0.22, 0.1879, 0.7491], ["Dy", 0.9897, 0.1527, 0.6781], ["O", 0.4786, 0.1349, 0.8186], ["O", 0.7213, 0.7696, 0.7593], ["Dy", 0.8417, 0.4973, 0.9313], ["O", 0.2412, 0.4969, 0.8536], ["O", 0.7052, 0.3864, 0.7909], ["O", 0.1525, 0.3088, 0.9634], ["O", 0.7112, 0.1241, 0.7023], ["O", 0.8438, 0.1688, 0.964], ["O", 0.1019, 0.8066, 0.8185], ["Dy", 0.7178, 0.7234, 0.6749], ["O", 0.1816, 0.8375, 0.6425], ["O", 0.335, 0.1681, 0.6461], ["Dy", 0.1557, 0.4644, 0.9334], ["O", 0.5106, 0.0157, 0.9634], ["Dy", 0.3394, 0.9098, 0.8044], ["Dy", 0.2461, 0.28, 0.8616], ["O", 0.4983, 0.3777, 0.8538], ["Dy", 0.9925, 0.8469, 0.7784], ["Dy", 0.2016, 0.9724, 0.6773], ["O", 0.9384, 0.6312, 0.7633], ["Dy", 0.6379, 0.7633, 0.8061], ["Dy", 0.1828, 0.574, 0.6762], ["Dy", 0.6945, 0.173, 0.8026], ["Dy", 0.9998, 0.1889, 0.8001], ["O", 0.0086, 0.3679, 0.7005], ["Dy", 0.3116, 0.841, 0.7352], ["O", 0.5109, 0.5146, 0.9633], ["O", 0.5211, 0.5255, 0.645], ["Dy", 0.5585, 0.9514, 0.6749], ["O", 0.7647, 0.3981, 0.7223], ["O", 0.573, 0.9784, 0.8965], ["O", 0.418, 0.7494, 0.8163], ["O", 0.8401, 0.6749, 0.6453], ["O", 0.1664, 0.7447, 0.7003], ["O", 0.0081, 0.1964, 0.853], ["O", 0.5277, 0.0078, 0.7679], ["Dy", 0.5794, 0.1797, 0.7339], ["O", 0.2272, 0.0614, 0.8853], ["Dy", 0.6968, 0.5862, 0.8634], ["Dy", 0.9972, 0.4245, 0.7465], ["O", 0.0076, 0.5038, 0.9631], ["Dy", 0.9117, 0.564, 0.8112], ["Dy", 0.3434, 0.8397, 0.9372], ["Dy", 0.7034, 0.5288, 0.7493], ["O", 0.7721, 0.0041, 0.8142], ["O", 0.8309, 0.171, 0.6459], ["O", 0.1501, 0.3479, 0.763], ["O", 0.4644, 0.2987, 0.752], ["O", 0.9417, 0.3693, 0.9096], ["O", 0.6592, 0.8479, 0.6447], ["Dy", 0.4847, 0.3644, 0.931], ["O", 0.8389, 0.9399, 0.6992], ["O", 0.9174, 0.5802, 0.8621], ["O", 0.2219, 0.701, 0.8991], ["O", 0.178, 0.3396, 0.6469], ["Dy", 0.7872, 0.7996, 0.9367], ["O", 0.5145, 0.8211, 0.7157], ["Dy", 0.4029, 0.7324, 0.8654], ["O", 0.6752, 0.338, 0.9624], ["O", 0.1901, 0.1626, 0.7012], ["O", 0.2709, 0.3404, 0.9096]]}, "structure_after_r2scan": {"lattice_angstrom": [[9.228, 5.328, 0.0], [-9.228, 5.328, 0.0], [0.0, 0.0, 45.037]], "sites_fractional": [["Si", 0.9963, 0.4974, 0.6093], ["Si", 0.1692, 0.8311, 0.6077], ["Si", 0.0051, 0.9999, 0.6097], ["Si", 0.1696, 0.3353, 0.6105], ["Si", 0.335, 0.6709, 0.6098], ["Si", 0.3344, 0.1696, 0.6101], ["Si", 0.5046, 0.5069, 0.6094], ["Si", 0.6687, 0.8381, 0.6093], ["Si", 0.5011, 0.0035, 0.5992], ["Si", 0.6629, 0.3348, 0.6096], ["Si", 0.837, 0.6689, 0.6099], ["Si", 0.8372, 0.1678, 0.6093], ["C", 0.1662, 0.6637, 0.5948], ["C", 0.3342, 0.0035, 0.594], ["C", 0.1687, 0.1686, 0.5954], ["C", 0.3355, 0.5036, 0.5959], ["C", 0.5013, 0.8355, 0.5942], ["C", 0.499, 0.336, 0.5953], ["C", 0.6702, 0.6719, 0.5952], ["C", 0.8366, 0.0013, 0.5956], ["C", 0.6701, 0.17, 0.5947], ["C", 0.8316, 0.4998, 0.5952], ["C", 0.0031, 0.8341, 0.5948], ["C", 0.0021, 0.3337, 0.5952], ["Si", 0.1656, 0.6647, 0.5529], ["Si", 0.3326, 0.001, 0.5516], ["Si", 0.1671, 0.1676, 0.5533], ["Si", 0.3328, 0.5, 0.5535], ["Si", 0.5, 0.8326, 0.5516], ["Si", 0.4994, 0.3343, 0.5532], ["Si", 0.6678, 0.6677, 0.5532], ["Si", 0.8347, 0.0, 0.5532], ["Si", 0.6682, 0.1681, 0.5518], ["Si", 0.8328, 0.5003, 0.5533], ["Si", 0.9999, 0.8329, 0.553], ["Si", 0.001, 0.3332, 0.5532], ["C", 0.1667, 0.5, 0.5387], ["C", 0.3333, 0.8333, 0.5387], ["C", 0.1667, 1.0, 0.5387], ["C", 0.3333, 0.3333, 0.5387], ["C", 0.5, 0.6667, 0.5387], ["C", 0.5, 0.1667, 0.5387], ["C", 0.6667, 0.5, 0.5387], ["C", 0.8333, 0.8333, 0.5387], ["C", 0.6667, 1.0, 0.5387], ["C", 0.8333, 0.3333, 0.5387], ["C", 0.0, 0.6667, 0.5387], ["C", 0.0, 0.1667, 0.5387], ["Si", 0.1667, 0.5, 0.4967], ["Si", 0.3333, 0.8333, 0.4967], ["Si", 0.1667, 1.0, 0.4967], ["Si", 0.3333, 0.3333, 0.4967], ["Si", 0.5, 0.6667, 0.4967], ["Si", 0.5, 0.1667, 0.4967], ["Si", 0.6667, 0.5, 0.4967], ["Si", 0.8333, 0.8333, 0.4967], ["Si", 0.6667, 1.0, 0.4967], ["Si", 0.8333, 0.3333, 0.4967], ["Si", 0.0, 0.6667, 0.4967], ["Si", 0.0, 0.1667, 0.4967], ["C", 0.1667, 0.6667, 0.4827], ["C", 0.3333, 0.0, 0.4827], ["C", 0.1667, 0.1667, 0.4827], ["C", 0.3333, 0.5, 0.4827], ["C", 0.5, 0.8333, 0.4827], ["C", 0.5, 0.3333, 0.4827], ["C", 0.6667, 0.6667, 0.4827], ["C", 0.8333, 0.0, 0.4827], ["C", 0.6667, 0.1667, 0.4827], ["C", 0.8333, 0.5, 0.4827], ["C", 0.0, 0.8333, 0.4827], ["C", 0.0, 0.3333, 0.4827], ["Si", 0.1667, 0.6667, 0.4408], ["Si", 0.3333, 0.0, 0.4408], ["Si", 0.1667, 0.1667, 0.4408], ["Si", 0.3333, 0.5, 0.4408], ["Si", 0.5, 0.8333, 0.4408], ["Si", 0.5, 0.3333, 0.4408], ["Si", 0.6667, 0.6667, 0.4408], ["Si", 0.8333, 0.0, 0.4408], ["Si", 0.6667, 0.1667, 0.4408], ["Si", 0.8333, 0.5, 0.4408], ["Si", 0.0, 0.8333, 0.4408], ["Si", 0.0, 0.3333, 0.4408], ["C", 1.0, 0.5, 0.4269], ["C", 0.1667, 0.8333, 0.4269], ["C", 0.0, 0.0, 0.4269], ["C", 0.1667, 0.3333, 0.4269], ["C", 0.3333, 0.6667, 0.4269], ["C", 0.3333, 0.1667, 0.4269], ["C", 0.5, 0.5, 0.4269], ["C", 0.6667, 0.8333, 0.4269], ["C", 0.5, 1.0, 0.4269], ["C", 0.6667, 0.3333, 0.4269], ["C", 0.8333, 0.6667, 0.4269], ["C", 0.8333, 0.1667, 0.4269], ["Si", 1.0, 0.5, 0.3849], ["Si", 0.1667, 0.8333, 0.3849], ["Si", 0.0, 0.0, 0.3849], ["Si", 0.1667, 0.3333, 0.3849], ["Si", 0.3333, 0.6667, 0.3849], ["Si", 0.3333, 0.1667, 0.3849], ["Si", 0.5, 0.5, 0.3849], ["Si", 0.6667, 0.8333, 0.3849], ["Si", 0.5, 1.0, 0.3849], ["Si", 0.6667, 0.3333, 0.3849], ["Si", 0.8333, 0.6667, 0.3849], ["Si", 0.8333, 0.1667, 0.3849], ["C", 0.1667, 0.6667, 0.3709], ["C", 0.3333, 0.0, 0.3709], ["C", 0.1667, 0.1667, 0.3709], ["C", 0.3333, 0.5, 0.3709], ["C", 0.5, 0.8333, 0.3709], ["C", 0.5, 0.3333, 0.3709], ["C", 0.6667, 0.6667, 0.3709], ["C", 0.8333, 0.0, 0.3709], ["C", 0.6667, 0.1667, 0.3709], ["C", 0.8333, 0.5, 0.3709], ["C", 0.0, 0.8333, 0.3709], ["C", 0.0, 0.3333, 0.3709], ["H", 0.1667, 0.6667, 0.3471], ["H", 0.3333, 0.0, 0.3471], ["H", 0.1667, 0.1667, 0.3471], ["H", 0.3333, 0.5, 0.3471], ["H", 0.5, 0.8333, 0.3471], ["H", 0.5, 0.3333, 0.3471], ["H", 0.6667, 0.6667, 0.3471], ["H", 0.8333, 0.0, 0.3471], ["H", 0.6667, 0.1667, 0.3471], ["H", 0.8333, 0.5, 0.3471], ["H", 0.0, 0.8333, 0.3471], ["H", 0.0, 0.3333, 0.3471], ["Si", 0.9997, 0.4986, 0.0], ["Si", 0.1655, 0.8333, 0.9989], ["Si", 0.9921, 0.9914, 0.0004], ["Si", 0.1615, 0.3248, 1.0], ["Si", 0.3282, 0.6612, 0.9995], ["Si", 0.3299, 0.1653, 0.998], ["Si", 0.5013, 0.5025, 0.9991], ["Si", 0.6614, 0.8345, 0.9997], ["Si", 0.4997, 0.0015, 0.0005], ["Si", 0.6661, 0.3317, 0.9998], ["Si", 0.8349, 0.6637, 0.0002], ["Si", 0.8352, 0.1658, 0.0], ["C", 0.1652, 0.6662, 0.0135], ["C", 0.3323, 0.0009, 0.0131], ["C", 0.1627, 0.1601, 0.0134], ["C", 0.3308, 0.4961, 0.0129], ["C", 0.4941, 0.8307, 0.0135], ["C", 0.4982, 0.3322, 0.0125], ["C", 0.6679, 0.6683, 0.0133], ["C", 0.8302, 0.9979, 0.0143], ["C", 0.6669, 0.1663, 0.0138], ["C", 0.8321, 0.4969, 0.0139], ["C", 0.9994, 0.83, 0.0141], ["C", 0.0003, 0.333, 0.0141], ["Si", 0.1664, 0.6667, 0.0556], ["Si", 0.3329, 0.0004, 0.0554], ["Si", 0.166, 0.1652, 0.0556], ["Si", 0.3327, 0.4993, 0.0554], ["Si", 0.4986, 0.8326, 0.0557], ["Si", 0.4994, 0.3327, 0.0552], ["Si", 0.6672, 0.6672, 0.0554], ["Si", 0.8328, 0.9995, 0.0559], ["Si", 0.6667, 0.1667, 0.0558], ["Si", 0.8331, 0.4993, 0.0558], ["Si", 0.0, 0.8326, 0.0558], ["Si", 0.0001, 0.3334, 0.0558], ["C", 0.1667, 0.5, 0.0698], ["C", 0.3333, 0.8333, 0.0698], ["C", 0.1667, 1.0, 0.0698], ["C", 0.3333, 0.3333, 0.0698], ["C", 0.5, 0.6667, 0.0698], ["C", 0.5, 0.1667, 0.0698], ["C", 0.6667, 0.5, 0.0698], ["C", 0.8333, 0.8333, 0.0698], ["C", 0.6667, 1.0, 0.0698], ["C", 0.8333, 0.3333, 0.0698], ["C", 0.0, 0.6667, 0.0698], ["C", 0.0, 0.1667, 0.0698], ["Si", 0.1667, 0.5, 0.1118], ["Si", 0.3333, 0.8333, 0.1118], ["Si", 0.1667, 1.0, 0.1118], ["Si", 0.3333, 0.3333, 0.1118], ["Si", 0.5, 0.6667, 0.1118], ["Si", 0.5, 0.1667, 0.1118], ["Si", 0.6667, 0.5, 0.1118], ["Si", 0.8333, 0.8333, 0.1118], ["Si", 0.6667, 1.0, 0.1118], ["Si", 0.8333, 0.3333, 0.1118], ["Si", 0.0, 0.6667, 0.1118], ["Si", 0.0, 0.1667, 0.1118], ["C", 0.1667, 0.6667, 0.1258], ["C", 0.3333, 0.0, 0.1258], ["C", 0.1667, 0.1667, 0.1258], ["C", 0.3333, 0.5, 0.1258], ["C", 0.5, 0.8333, 0.1258], ["C", 0.5, 0.3333, 0.1258], ["C", 0.6667, 0.6667, 0.1258], ["C", 0.8333, 0.0, 0.1258], ["C", 0.6667, 0.1667, 0.1258], ["C", 0.8333, 0.5, 0.1258], ["C", 0.0, 0.8333, 0.1258], ["C", 0.0, 0.3333, 0.1258], ["Si", 0.1667, 0.6667, 0.1677], ["Si", 0.3333, 0.0, 0.1677], ["Si", 0.1667, 0.1667, 0.1677], ["Si", 0.3333, 0.5, 0.1677], ["Si", 0.5, 0.8333, 0.1677], ["Si", 0.5, 0.3333, 0.1677], ["Si", 0.6667, 0.6667, 0.1677], ["Si", 0.8333, 0.0, 0.1677], ["Si", 0.6667, 0.1667, 0.1677], ["Si", 0.8333, 0.5, 0.1677], ["Si", 0.0, 0.8333, 0.1677], ["Si", 0.0, 0.3333, 0.1677], ["C", 1.0, 0.5, 0.1816], ["C", 0.1667, 0.8333, 0.1816], ["C", 0.0, 0.0, 0.1816], ["C", 0.1667, 0.3333, 0.1816], ["C", 0.3333, 0.6667, 0.1816], ["C", 0.3333, 0.1667, 0.1816], ["C", 0.5, 0.5, 0.1816], ["C", 0.6667, 0.8333, 0.1816], ["C", 0.5, 1.0, 0.1816], ["C", 0.6667, 0.3333, 0.1816], ["C", 0.8333, 0.6667, 0.1816], ["C", 0.8333, 0.1667, 0.1816], ["Si", 1.0, 0.5, 0.2236], ["Si", 0.1667, 0.8333, 0.2236], ["Si", 0.0, 0.0, 0.2236], ["Si", 0.1667, 0.3333, 0.2236], ["Si", 0.3333, 0.6667, 0.2236], ["Si", 0.3333, 0.1667, 0.2236], ["Si", 0.5, 0.5, 0.2236], ["Si", 0.6667, 0.8333, 0.2236], ["Si", 0.5, 1.0, 0.2236], ["Si", 0.6667, 0.3333, 0.2236], ["Si", 0.8333, 0.6667, 0.2236], ["Si", 0.8333, 0.1667, 0.2236], ["C", 0.1667, 0.6667, 0.2376], ["C", 0.3333, 0.0, 0.2376], ["C", 0.1667, 0.1667, 0.2376], ["C", 0.3333, 0.5, 0.2376], ["C", 0.5, 0.8333, 0.2376], ["C", 0.5, 0.3333, 0.2376], ["C", 0.6667, 0.6667, 0.2376], ["C", 0.8333, 0.0, 0.2376], ["C", 0.6667, 0.1667, 0.2376], ["C", 0.8333, 0.5, 0.2376], ["C", 0.0, 0.8333, 0.2376], ["C", 0.0, 0.3333, 0.2376], ["H", 0.1667, 0.6667, 0.2614], ["H", 0.3333, 0.0, 0.2614], ["H", 0.1667, 0.1667, 0.2614], ["H", 0.3333, 0.5, 0.2614], ["H", 0.5, 0.8333, 0.2614], ["H", 0.5, 0.3333, 0.2614], ["H", 0.6667, 0.6667, 0.2614], ["H", 0.8333, 0.0, 0.2614], ["H", 0.6667, 0.1667, 0.2614], ["H", 0.8333, 0.5, 0.2614], ["H", 0.0, 0.8333, 0.2614], ["H", 0.0, 0.3333, 0.2614], ["O", 0.3357, 0.8834, 0.8545], ["Dy", 0.7475, 0.964, 0.7394], ["Dy", 0.5, 0.1195, 0.8695], ["O", 0.2023, 0.9408, 0.7633], ["Dy", 0.3739, 0.3604, 0.6778], ["Dy", 0.1223, 0.8103, 0.8694], ["O", 0.9746, 0.9686, 0.9641], ["Dy", 0.4578, 0.3141, 0.8042], ["O", 0.175, 0.8402, 0.9624], ["O", 0.9731, 0.0204, 0.7651], ["O", 0.9855, 0.3939, 0.8098], ["Dy", 0.8012, 0.323, 0.6769], ["O", 0.6505, 0.8403, 0.9637], ["O", 0.7791, 0.6741, 0.8171], ["O", 0.8949, 0.9596, 0.9032], ["O", 0.0153, 0.0005, 0.6461], ["O", 0.6139, 0.7411, 0.8596], ["O", 0.4584, 0.5194, 0.787], ["O", 0.6025, 0.2684, 0.9072], ["O", 0.6497, 0.3164, 0.6452], ["Dy", 0.4391, 0.5987, 0.7383], ["O", 0.3237, 0.171, 0.9607], ["O", 0.2441, 0.6255, 0.7621], ["Dy", 0.7687, 0.9933, 0.8672], ["O", 0.3899, 0.0051, 0.7012], ["O", 0.5805, 0.538, 0.7091], ["O", 0.3504, 0.6944, 0.6457], ["Dy", 0.6823, 0.1396, 0.9335], ["O", 0.7277, 0.1876, 0.8526], ["Dy", 0.1217, 0.1037, 0.9305], ["O", 0.3003, 0.4814, 0.7028], ["O", 0.3135, 0.6518, 0.9621], ["Dy", 0.2471, 0.4954, 0.8017], ["O", 0.6966, 0.5771, 0.9108], ["O", 0.8435, 0.6575, 0.9636], ["O", 0.9862, 0.4843, 0.6455], ["O", 0.8215, 0.1867, 0.7633], ["O", 0.2211, 0.2377, 0.8109], ["Dy", 0.9632, 0.3699, 0.8628], ["Dy", 0.2029, 0.1692, 0.7492], ["Dy", 0.9781, 0.1368, 0.678], ["O", 0.4631, 0.1155, 0.8193], ["O", 0.6882, 0.7501, 0.759], ["Dy", 0.8323, 0.488, 0.9318], ["O", 0.2237, 0.4769, 0.854], ["O", 0.6895, 0.373, 0.7927], ["O", 0.1497, 0.3053, 0.9637], ["O", 0.6873, 0.097, 0.7006], ["O", 0.8402, 0.1684, 0.9643], ["O", 0.0902, 0.7886, 0.8192], ["Dy", 0.7068, 0.7099, 0.6747], ["O", 0.1939, 0.8401, 0.6427], ["O", 0.3294, 0.1613, 0.6466], ["Dy", 0.1441, 0.456, 0.934], ["O", 0.5037, 0.0088, 0.9636], ["Dy", 0.3264, 0.89, 0.8048], ["Dy", 0.2303, 0.2624, 0.8622], ["O", 0.4819, 0.3651, 0.8532], ["Dy", 0.977, 0.829, 0.7803], ["Dy", 0.1865, 0.9668, 0.6763], ["O", 0.9206, 0.6159, 0.7636], ["Dy", 0.6216, 0.7466, 0.8067], ["Dy", 0.1712, 0.5486, 0.6759], ["Dy", 0.6793, 0.1575, 0.803], ["Dy", 0.982, 0.1701, 0.8005], ["O", 0.9951, 0.3441, 0.7007], ["Dy", 0.2835, 0.8158, 0.7358], ["O", 0.51, 0.5119, 0.9631], ["O", 0.5152, 0.5202, 0.6457], ["Dy", 0.518, 0.914, 0.6758], ["O", 0.7497, 0.3728, 0.7228], ["O", 0.5624, 0.966, 0.8969], ["O", 0.4002, 0.7279, 0.817], ["O", 0.8392, 0.6741, 0.6458], ["O", 0.1454, 0.7094, 0.701], ["O", 0.992, 0.1776, 0.8531], ["O", 0.5125, 0.9908, 0.7684], ["Dy", 0.5604, 0.1532, 0.7332], ["O", 0.2192, 0.0434, 0.8866], ["Dy", 0.6829, 0.5701, 0.8635], ["Dy", 0.9851, 0.4057, 0.7462], ["O", 0.002, 0.4994, 0.9633], ["Dy", 0.8986, 0.548, 0.8116], ["Dy", 0.3359, 0.8331, 0.9373], ["Dy", 0.6868, 0.5024, 0.749], ["O", 0.7544, 0.987, 0.8149], ["O", 0.8333, 0.1677, 0.6456], ["O", 0.1332, 0.3272, 0.7634], ["O", 0.4506, 0.2774, 0.7522], ["O", 0.9278, 0.3549, 0.9102], ["O", 0.6537, 0.8446, 0.6456], ["Dy", 0.4755, 0.3562, 0.9313], ["O", 0.8365, 0.9233, 0.7002], ["O", 0.9038, 0.5626, 0.862], ["O", 0.2084, 0.6863, 0.8996], ["O", 0.1751, 0.3371, 0.6474], ["Dy", 0.7786, 0.79, 0.9373], ["O", 0.495, 0.8029, 0.7161], ["Dy", 0.387, 0.7117, 0.8658], ["O", 0.6694, 0.3318, 0.9625], ["O", 0.1803, 0.1532, 0.7014], ["O", 0.2617, 0.3278, 0.9097]]}, "definitions": "The barrier for holes is the channel's valence edge less the insulator's, and that for electrons is the insulator's conduction edge less the channel's. By our own rule, the glass's valence edge passes over one filled level for every 20 anions, which in oxides usually puts it 0.2 to 0.7 eV under the highest, and with nitrogen can put it further. Its conduction edge passes over up to as many empty levels that are spread over fewer than ten atoms.", "notes_on_the_results": {"caveats": ["Half or more of this design's stacks partly crystallised, so its mean barriers aren't those of a wholly amorphous insulator."]}, "run_times": ["r²SCAN and HSE06 on the channel's crystal in our DFT code (8 atoms): 8 s on 16 vCPUs (Intel Xeon).", "melt, quench and vibrations of the glass with PET-MAD, 6 runs (95 atoms): 777 to 1,627 s each on 4 vCPUs (Intel Xeon).", "r²SCAN relaxation of the glass in our DFT code, 6 runs (95 atoms): 201 to 545 s each on 16 vCPUs (AMD EPYC, Intel Xeon).", "levels of the glass in our DFT code, once with HSE06 and twice with dielectric-dependent PBE0, 6 runs (95 atoms): 200 to 329 s each on 16 vCPUs (AMD EPYC).", "melt and quench of the insulator on the channel with PET-MAD, 10 runs (270 atoms): 883 to 2,209 s each on 16 vCPUs (AMD EPYC, Intel Xeon).", "r²SCAN relaxation of the stack in our DFT code, 10 runs (366 atoms): 248 to 1,068 s each on 16 vCPUs (AMD EPYC, Intel Xeon)."]}